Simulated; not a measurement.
{"material": "amorphous SrTiO₃ on AlGaAs₂", "family": "amorphous insulators on silicon, germanium and other cubic channels", "design": {"channel": "AlGaAs2", "host": "Sr", "guest": "Ti", "share": 0.5, "nitrogen": 0}, "what": "one periodic stack of amorphous SrTiO₃ and AlGaAs₂(001), with two interfaces", "formula": "Al24Ga24Sr26Ti26As40O90", "method": "A stack is periodic, with two abrupt interfaces on AlGaAs₂(001), and has no native oxide, interlayer, hydrogen or fixed charge. Both of the channel's faces end in Al and Ga. The insulator has just enough extra anions to take the electrons of the faces' cut bonds. The channel is an unstrained, ordered cell of eight atoms, and not a random alloy. The insulator was melted and quenched between the faces by the learned potential PET-MAD, with every mass set to 25 u, under restraints that keep the channel whole, its back bonds free of anions, the anions apart and the film unpolarised. Then r²SCAN relaxed it for up to about eight steps at one k-point, with the channel's inner planes held, and lined up the two sides by the potentials at their atoms. The insulator's edges are medians over 6 cells of the glass alone, which PET-MAD quenched and r²SCAN relaxed. They are from PBE0 with 1/ε∞ of exact exchange, in one snapshot of PET-MAD's zero-point and 300 K vibrations. The channel's edges are HSE06's at r²SCAN's lattice, with the valence edge raised as spin–orbit coupling raises r²SCAN's. The code is our DFT code, but for the channel's lattice and spin–orbit shift and the glass's ε∞, which are VASP's.", "check_against_measurements": {"summary": "This method failed its check, against internal photoemission from one group on 12 channels and photoemission from seven groups on silicon. Between channels, a change in the insulator's conduction edge over the channel's valence edge was 0.68 eV off (root mean square), where 0.5 was allowed and predicting no change gives 0.70. A change of insulator was 0.69 eV off for electrons, against 0.64, and 0.87 for holes, against 0.92. Without silica, both were about twice as far off as predicting no change. Against internal photoemission, the conduction edges of insulators other than silica lay 0.5 eV too low on silicon, on average, and 0.5 eV too high on germanium. Barriers for holes were 0.7 eV too high on average, and Al₂O₃'s and HfO₂'s on silicon 0.9 to 2.3 eV too high. Nine of the alloy channels weren't compared, SiGe among them. The channel's gap, which the barrier for electrons subtracts, is unchecked, as are the density, the permittivity and the bonds.", "properties": {}}, "caveats": ["The potential feels no long-range field, and it sets where the ions near the interface end up, and so the interface's dipole. Melting eight pairs again in r²SCAN moved their mean barriers by up to 0.7 eV, and the standard errors leave that out.", "A stack has a gap if r²SCAN gives it over 0.3 eV at its one k-point. The others are averaged in, and the mean is unsound if they are the majority.", "By our own rule, a cell is partly crystallised if its cations' strongest Bragg peak is over half a perfect crystal's. Glassy ones have 0.15 to 0.4 of it, and some lie between.", "The hybrid's gaps of these glasses can miss those of real films by about 2 eV either way. Silica's is 9.9 eV against a measured 8.9 (Afanas'ev and Stesmans, 2000)."], "this_stack": {"electron_barrier_ev": 1.31, "hole_barrier_ev": 2.702, "r2scan_gap_at_one_k_point_ev": 1.711}, "mean_of_all_stacks": {"electron_barrier_ev": 1.017, "hole_barrier_ev": 2.995, "percent_with_a_gap": 100.0}, "partly_crystallised": false, "strongest_bragg_peak_of_the_cations": 0.26, "mean_atom_of_the_channel_faces": {"bonds_to_insulator_anions": 1.875, "bonds_to_insulator_cations": 0.125, "bonds_along_the_face": 0.0, "share_with_under_four_bonds": 0.125}, "largest_force_left_ev_angstrom": 0.182, "quench_ps": 13.8, "structure_from_learned_potential": {"lattice_angstrom": [[11.347, 0.0, 0.0], [0.0, 11.347, 0.0], [0.0, 0.0, 34.256]], "sites_fractional": [["Al", 0.0214, 0.0015, 0.4142], ["Ga", 0.2343, 0.2182, 0.4176], ["Al", 0.0503, 0.5303, 0.4196], ["Ga", 0.2281, 0.7233, 0.3995], ["Al", 0.5037, 0.0207, 0.4187], ["Ga", 0.7214, 0.2235, 0.4221], ["Al", 0.5213, 0.5141, 0.4218], ["Ga", 0.715, 0.7454, 0.4133], ["As", 0.1279, 0.3731, 0.3766], ["As", 0.3755, 0.1266, 0.3728], ["As", 0.1258, 0.8782, 0.3678], ["As", 0.3862, 0.6138, 0.3732], ["As", 0.6241, 0.3723, 0.3766], ["As", 0.8695, 0.1189, 0.378], ["As", 0.6123, 0.8843, 0.3732], ["As", 0.8791, 0.6273, 0.3781], ["Al", 0.9954, 0.2491, 0.3345], ["Ga", 0.256, 0.0045, 0.3298], ["Al", 0.9937, 0.7462, 0.3313], ["Ga", 0.2497, 0.4937, 0.3319], ["Al", 0.5013, 0.2535, 0.3325], ["Ga", 0.7494, 0.9998, 0.3327], ["Al", 0.4997, 0.7508, 0.3313], ["Ga", 0.7523, 0.4984, 0.3344], ["As", 0.1246, 0.125, 0.2898], ["As", 0.3754, 0.375, 0.2898], ["As", 0.1246, 0.625, 0.2898], ["As", 0.3754, 0.875, 0.2898], ["As", 0.6246, 0.125, 0.2898], ["As", 0.8754, 0.375, 0.2898], ["As", 0.6246, 0.625, 0.2898], ["As", 0.8754, 0.875, 0.2898], ["Al", 0.0, 0.0, 0.2484], ["Ga", 0.25, 0.25, 0.2484], ["Al", 0.0, 0.5, 0.2484], ["Ga", 0.25, 0.75, 0.2484], ["Al", 0.5, 0.0, 0.2484], ["Ga", 0.75, 0.25, 0.2484], ["Al", 0.5, 0.5, 0.2484], ["Ga", 0.75, 0.75, 0.2484], ["As", 0.1246, 0.375, 0.207], ["As", 0.3754, 0.125, 0.207], ["As", 0.1246, 0.875, 0.207], ["As", 0.3754, 0.625, 0.207], ["As", 0.6246, 0.375, 0.207], ["As", 0.8754, 0.125, 0.207], ["As", 0.6246, 0.875, 0.207], ["As", 0.8754, 0.625, 0.207], ["Al", 0.0, 0.25, 0.1656], ["Ga", 0.25, 0.0, 0.1656], ["Al", 0.0, 0.75, 0.1656], ["Ga", 0.25, 0.5, 0.1656], ["Al", 0.5, 0.25, 0.1656], ["Ga", 0.75, 0.0, 0.1656], ["Al", 0.5, 0.75, 0.1656], ["Ga", 0.75, 0.5, 0.1656], ["As", 0.1246, 0.125, 0.1242], ["As", 0.3754, 0.375, 0.1242], ["As", 0.1246, 0.625, 0.1242], ["As", 0.3754, 0.875, 0.1242], ["As", 0.6246, 0.125, 0.1242], ["As", 0.8754, 0.375, 0.1242], ["As", 0.6246, 0.625, 0.1242], ["As", 0.8754, 0.875, 0.1242], ["Al", 0.9993, 0.0013, 0.0818], ["Ga", 0.2486, 0.2514, 0.0827], ["Al", 0.0004, 0.4987, 0.0845], ["Ga", 0.2511, 0.7496, 0.0826], ["Al", 0.4988, 0.9991, 0.084], ["Ga", 0.7503, 0.2531, 0.0817], ["Al", 0.4957, 0.5044, 0.0821], ["Ga", 0.748, 0.7524, 0.0829], ["As", 0.1158, 0.372, 0.0407], ["As", 0.3789, 0.1293, 0.0422], ["As", 0.1181, 0.8691, 0.0405], ["As", 0.3857, 0.6415, 0.0398], ["As", 0.6161, 0.3749, 0.0412], ["As", 0.8871, 0.1335, 0.0381], ["As", 0.6101, 0.8658, 0.0417], ["As", 0.8804, 0.6251, 0.0444], ["Al", 0.9731, 0.2913, 0.9907], ["Ga", 0.2625, 0.988, 0.0066], ["Al", 0.0104, 0.7252, 0.9975], ["Ga", 0.2346, 0.5202, 0.0099], ["Al", 0.524, 0.2258, 0.9978], ["Ga", 0.7148, 0.0309, 0.0167], ["Al", 0.4794, 0.7825, 0.9793], ["Ga", 0.7649, 0.4872, 0.0058], ["O", 0.4041, 0.6772, 0.9502], ["Sr", 0.2438, 0.0051, 0.4872], ["O", 0.8841, 0.1543, 0.7832], ["O", 0.418, 0.1673, 0.61], ["Ti", 0.6904, 0.7801, 0.7638], ["O", 0.5756, 0.2968, 0.5459], ["Ti", 0.7483, 0.7203, 0.9477], ["Sr", 0.8147, 0.2694, 0.6701], ["Sr", 0.5587, 0.8688, 0.6029], ["O", 0.2075, 0.4696, 0.6508], ["O", 0.7092, 0.8588, 0.7156], ["O", 0.8326, 0.7098, 0.7607], ["O", 0.4859, 0.4512, 0.4655], ["O", 0.2123, 0.8066, 0.5292], ["Sr", 0.5448, 0.5145, 0.8241], ["O", 0.6122, 0.6279, 0.7411], ["Sr", 0.4747, 0.2464, 0.4851], ["O", 0.1451, 0.3597, 0.8749], ["O", 0.0991, 0.7398, 0.8336], ["Sr", 0.2832, 0.8755, 0.6644], ["O", 0.4521, 0.4452, 0.7599], ["O", 0.2108, 0.8981, 0.7361], ["O", 0.4383, 0.4841, 0.6753], ["O", 0.8568, 0.685, 0.6093], ["Ti", 0.2088, 0.512, 0.5967], ["Ti", 0.6266, 0.7606, 0.8669], ["Ti", 0.257, 0.6282, 0.9385], ["Ti", 0.0016, 0.3676, 0.9011], ["Sr", 0.2618, 0.2596, 0.9312], ["O", 0.636, 0.7256, 0.6549], ["O", 0.7211, 0.3982, 0.8089], ["Ti", 0.7848, 0.6777, 0.5582], ["Sr", 0.5918, 0.9366, 0.5054], ["O", 0.6656, 0.4197, 0.7036], ["Ti", 0.2451, 0.7244, 0.851], ["Sr", 0.4893, 0.5562, 0.5254], ["O", 0.3098, 0.5898, 0.822], ["O", 0.2001, 0.0375, 0.9579], ["O", 0.4639, 0.274, 0.9549], ["O", 0.1425, 0.6447, 0.4353], ["Ti", 0.0622, 0.0764, 0.6482], ["O", 0.9824, 0.2773, 0.54], ["O", 0.6454, 0.7215, 0.8168], ["Sr", 0.5459, 0.059, 0.7287], ["O", 0.6537, 0.0601, 0.5831], ["O", 0.9974, 0.4729, 0.4622], ["Ti", 0.834, 0.0407, 0.7543], ["O", 0.6178, 0.8072, 0.9562], ["O", 0.8509, 0.4416, 0.6229], ["O", 0.701, 0.1399, 0.852], ["Ti", 0.0748, 0.4811, 0.714], ["Ti", 0.3283, 0.3351, 0.7564], ["Sr", 0.859, 0.7939, 0.6749], ["Sr", 0.8559, 0.9741, 0.5733], ["O", 0.3814, 0.9047, 0.973], ["O", 0.1471, 0.1005, 0.7848], ["Ti", 0.3055, 0.594, 0.6727], ["O", 0.9596, 0.3766, 0.7092], ["O", 0.4121, 0.7094, 0.694], ["Sr", 0.0429, 0.7368, 0.7646], ["O", 0.9983, 0.1956, 0.6177], ["Ti", 0.2912, 0.9458, 0.9269], ["O", 0.2742, 0.2278, 0.4684], ["Sr", 0.0415, 0.2879, 0.7955], ["O", 0.7017, 0.5772, 0.9646], ["O", 0.4943, 0.9283, 0.6723], ["O", 0.3521, 0.0568, 0.8961], ["O", 0.2023, 0.3512, 0.5845], ["O", 0.9036, 0.762, 0.9623], ["O", 0.7074, 0.817, 0.5557], ["Ti", 0.6372, 0.017, 0.8256], ["O", 0.9661, 0.94, 0.7438], ["O", 0.7337, 0.9446, 0.7885], ["O", 0.0016, 0.9136, 0.455], ["O", 0.044, 0.2766, 0.9461], ["O", 0.5159, 0.0771, 0.8015], ["O", 0.6528, 0.2879, 0.6214], ["Sr", 0.9938, 0.2616, 0.4699], ["O", 0.6264, 0.1178, 0.9832], ["O", 0.0626, 0.5595, 0.5867], ["O", 0.0804, 0.1185, 0.6997], ["O", 0.6619, 0.5731, 0.5675], ["Sr", 0.3187, 0.0445, 0.8217], ["O", 0.2683, 0.3341, 0.8072], ["O", 0.9056, 0.3074, 0.8624], ["Ti", 0.7464, 0.3017, 0.8493], ["O", 0.0321, 0.5213, 0.7623], ["Ti", 0.9471, 0.5621, 0.6265], ["O", 0.1114, 0.1124, 0.4311], ["Sr", 0.6368, 0.5114, 0.6329], ["O", 0.6503, 0.3502, 0.8866], ["Sr", 0.9888, 0.7053, 0.8932], ["Sr", 0.2982, 0.2704, 0.6625], ["Sr", 0.7848, 0.3732, 0.5537], ["Sr", 0.3532, 0.732, 0.7626], ["O", 0.8515, 0.5691, 0.5247], ["Sr", 0.524, 0.4766, 0.9301], ["Ti", 0.3225, 0.0626, 0.5812], ["O", 0.8533, 0.3758, 0.9838], ["O", 0.3276, 0.835, 0.8275], ["Ti", 0.0911, 0.237, 0.5735], ["O", 0.7698, 0.7332, 0.8949], ["O", 0.7535, 0.111, 0.7161], ["O", 0.5897, 0.9248, 0.8675], ["O", 0.6029, 0.1225, 0.4399], ["O", 0.7537, 0.8025, 0.4625], ["O", 0.7831, 0.3005, 0.4643], ["O", 0.5251, 0.8412, 0.7512], ["Sr", 0.7888, 0.5101, 0.46], ["O", 0.2041, 0.6245, 0.7125], ["O", 0.3923, 0.4045, 0.8751], ["Ti", 0.5563, 0.7989, 0.6946], ["O", 0.1747, 0.107, 0.5571], ["Ti", 0.2687, 0.4475, 0.8498], ["O", 0.4113, 0.0626, 0.5388], ["O", 0.8168, 0.0097, 0.506], ["O", 0.9657, 0.5107, 0.9108], ["O", 0.2162, 0.0707, 0.6363], ["O", 0.9764, 0.9473, 0.6403], ["O", 0.1363, 0.6519, 0.978], ["Ti", 0.5406, 0.5007, 0.7184], ["Ti", 0.1101, 0.02, 0.742], ["O", 0.9273, 0.7986, 0.5301], ["O", 0.4309, 0.9586, 0.4573], ["Ti", 0.5716, 0.1979, 0.588], ["O", 0.3834, 0.2105, 0.7313], ["O", 0.4568, 0.7629, 0.545], ["O", 0.2246, 0.8071, 0.9068], ["O", 0.2057, 0.3754, 0.7259], ["O", 0.5374, 0.6452, 0.8823], ["Ti", 0.8767, 0.879, 0.4868], ["Sr", 0.0666, 0.6382, 0.5116], ["Ti", 0.3117, 0.7587, 0.5641], ["O", 0.6233, 0.6234, 0.4321], ["Sr", 0.5706, 0.1355, 0.9108], ["O", 0.3368, 0.9028, 0.5959], ["O", 0.2799, 0.4781, 0.9588], ["O", 0.2928, 0.5811, 0.5563], ["Sr", 0.8128, 0.4952, 0.752], ["O", 0.9795, 0.5994, 0.6777], ["O", 0.2181, 0.5861, 0.8893], ["O", 0.2794, 0.6726, 0.6253]]}, "structure_after_r2scan": {"lattice_angstrom": [[11.347, 0.0, 0.0], [0.0, 11.347, 0.0], [0.0, 0.0, 34.256]], "sites_fractional": [["Al", 0.0217, 0.0119, 0.4133], ["Ga", 0.2385, 0.2274, 0.415], ["Al", 0.0387, 0.5346, 0.418], ["Ga", 0.2261, 0.7255, 0.4009], ["Al", 0.5071, 0.0212, 0.4148], ["Ga", 0.7273, 0.2246, 0.417], ["Al", 0.5243, 0.5163, 0.4191], ["Ga", 0.7217, 0.7474, 0.4108], ["As", 0.1258, 0.3775, 0.3761], ["As", 0.3751, 0.1288, 0.3707], ["As", 0.1262, 0.8808, 0.3688], ["As", 0.3832, 0.6163, 0.3734], ["As", 0.6252, 0.374, 0.3745], ["As", 0.8729, 0.1213, 0.3749], ["As", 0.6154, 0.8836, 0.3712], ["As", 0.8786, 0.6296, 0.3762], ["Al", 0.9985, 0.2516, 0.3335], ["Ga", 0.2556, 0.0043, 0.3295], ["Al", 0.9963, 0.7485, 0.331], ["Ga", 0.2492, 0.4954, 0.3318], ["Al", 0.502, 0.2539, 0.3315], ["Ga", 0.7502, 0.0003, 0.3315], ["Al", 0.4995, 0.7503, 0.3312], ["Ga", 0.7526, 0.4999, 0.3335], ["As", 0.1246, 0.125, 0.2898], ["As", 0.3754, 0.375, 0.2898], ["As", 0.1246, 0.625, 0.2898], ["As", 0.3754, 0.875, 0.2898], ["As", 0.6246, 0.125, 0.2898], ["As", 0.8754, 0.375, 0.2898], ["As", 0.6246, 0.625, 0.2898], ["As", 0.8754, 0.875, 0.2898], ["Al", 0.0, 0.0, 0.2484], ["Ga", 0.25, 0.25, 0.2484], ["Al", 0.0, 0.5, 0.2484], ["Ga", 0.25, 0.75, 0.2484], ["Al", 0.5, 0.0, 0.2484], ["Ga", 0.75, 0.25, 0.2484], ["Al", 0.5, 0.5, 0.2484], ["Ga", 0.75, 0.75, 0.2484], ["As", 0.1246, 0.375, 0.207], ["As", 0.3754, 0.125, 0.207], ["As", 0.1246, 0.875, 0.207], ["As", 0.3754, 0.625, 0.207], ["As", 0.6246, 0.375, 0.207], ["As", 0.8754, 0.125, 0.207], ["As", 0.6246, 0.875, 0.207], ["As", 0.8754, 0.625, 0.207], ["Al", 0.0, 0.25, 0.1656], ["Ga", 0.25, 0.0, 0.1656], ["Al", 0.0, 0.75, 0.1656], ["Ga", 0.25, 0.5, 0.1656], ["Al", 0.5, 0.25, 0.1656], ["Ga", 0.75, 0.0, 0.1656], ["Al", 0.5, 0.75, 0.1656], ["Ga", 0.75, 0.5, 0.1656], ["As", 0.1246, 0.125, 0.1242], ["As", 0.3754, 0.375, 0.1242], ["As", 0.1246, 0.625, 0.1242], ["As", 0.3754, 0.875, 0.1242], ["As", 0.6246, 0.125, 0.1242], ["As", 0.8754, 0.375, 0.1242], ["As", 0.6246, 0.625, 0.1242], ["As", 0.8754, 0.875, 0.1242], ["Al", 0.9988, 0.0022, 0.0815], ["Ga", 0.2503, 0.248, 0.0835], ["Al", 0.0013, 0.4983, 0.0838], ["Ga", 0.2498, 0.7494, 0.0829], ["Al", 0.4997, 0.9982, 0.0829], ["Ga", 0.7498, 0.253, 0.0816], ["Al", 0.4975, 0.5034, 0.0825], ["Ga", 0.7487, 0.7515, 0.0823], ["As", 0.1145, 0.3633, 0.0407], ["As", 0.3805, 0.1311, 0.0413], ["As", 0.12, 0.8712, 0.0401], ["As", 0.388, 0.6424, 0.0397], ["As", 0.6178, 0.3759, 0.0406], ["As", 0.8851, 0.1348, 0.037], ["As", 0.6098, 0.8634, 0.039], ["As", 0.8831, 0.6263, 0.0433], ["Al", 0.9684, 0.2911, 0.9892], ["Ga", 0.2613, 0.9923, 0.0054], ["Al", 0.0039, 0.7394, 0.9963], ["Ga", 0.2556, 0.4967, 0.0148], ["Al", 0.524, 0.2299, 0.9965], ["Ga", 0.7134, 0.0316, 0.0141], ["Al", 0.4757, 0.7886, 0.976], ["Ga", 0.7649, 0.4907, 0.0046], ["O", 0.3975, 0.6791, 0.95], ["Sr", 0.2442, 0.0161, 0.4834], ["O", 0.8693, 0.1761, 0.7758], ["O", 0.406, 0.1541, 0.6088], ["Ti", 0.6669, 0.7729, 0.7629], ["O", 0.5802, 0.2528, 0.5439], ["Ti", 0.7414, 0.7281, 0.9482], ["Sr", 0.7982, 0.2709, 0.6715], ["Sr", 0.5275, 0.8426, 0.6007], ["O", 0.1749, 0.4615, 0.6545], ["O", 0.6744, 0.8476, 0.709], ["O", 0.8179, 0.721, 0.7518], ["O", 0.5058, 0.4525, 0.4645], ["O", 0.1998, 0.8111, 0.5159], ["Sr", 0.5398, 0.5307, 0.8208], ["O", 0.6059, 0.6138, 0.7512], ["Sr", 0.4918, 0.2416, 0.4797], ["O", 0.1405, 0.3678, 0.8751], ["O", 0.0868, 0.7424, 0.8354], ["Sr", 0.2363, 0.8479, 0.6602], ["O", 0.4464, 0.4335, 0.7611], ["O", 0.1887, 0.8994, 0.7319], ["O", 0.4137, 0.4426, 0.6775], ["O", 0.8353, 0.6885, 0.61], ["Ti", 0.1925, 0.5172, 0.6002], ["Ti", 0.6289, 0.7696, 0.8688], ["Ti", 0.2488, 0.6265, 0.9405], ["Ti", 0.9951, 0.37, 0.9], ["Sr", 0.2572, 0.2629, 0.9315], ["O", 0.599, 0.6992, 0.6506], ["O", 0.7143, 0.4088, 0.8094], ["Ti", 0.755, 0.6529, 0.5609], ["Sr", 0.5822, 0.9197, 0.5038], ["O", 0.6496, 0.4332, 0.7007], ["Ti", 0.2356, 0.7364, 0.851], ["Sr", 0.4603, 0.5452, 0.5244], ["O", 0.2997, 0.5976, 0.8212], ["O", 0.1973, 0.0466, 0.9572], ["O", 0.4624, 0.282, 0.9541], ["O", 0.1353, 0.6439, 0.4339], ["Ti", 0.0517, 0.0736, 0.6462], ["O", 0.9854, 0.2896, 0.5383], ["O", 0.6561, 0.7386, 0.818], ["Sr", 0.5261, 0.0372, 0.727], ["O", 0.6375, 0.0262, 0.5886], ["O", 0.9831, 0.4789, 0.4605], ["Ti", 0.8184, 0.0524, 0.7519], ["O", 0.6076, 0.8143, 0.9496], ["O", 0.829, 0.4422, 0.6225], ["O", 0.6854, 0.1497, 0.8458], ["Ti", 0.0598, 0.4851, 0.7133], ["Ti", 0.3178, 0.331, 0.7573], ["Sr", 0.8518, 0.798, 0.6815], ["Sr", 0.8367, 0.934, 0.5773], ["O", 0.3785, 0.9109, 0.9711], ["O", 0.131, 0.1026, 0.7829], ["Ti", 0.2907, 0.563, 0.6772], ["O", 0.9485, 0.3786, 0.7076], ["O", 0.4241, 0.6471, 0.7041], ["Sr", 0.0208, 0.7433, 0.7684], ["O", 0.9892, 0.1895, 0.6138], ["Ti", 0.2895, 0.9577, 0.9257], ["O", 0.2873, 0.2375, 0.465], ["Sr", 0.0327, 0.2954, 0.7963], ["O", 0.6962, 0.584, 0.9647], ["O", 0.4475, 0.8905, 0.6708], ["O", 0.3504, 0.0713, 0.8954], ["O", 0.1961, 0.3579, 0.5862], ["O", 0.8882, 0.7813, 0.9648], ["O", 0.6839, 0.7907, 0.5526], ["Ti", 0.6222, 0.0201, 0.8229], ["O", 0.9484, 0.9496, 0.7411], ["O", 0.7135, 0.9565, 0.7825], ["O", 0.9926, 0.9392, 0.4562], ["O", 0.0382, 0.2765, 0.9443], ["O", 0.4964, 0.0688, 0.7986], ["O", 0.6474, 0.2671, 0.6195], ["Sr", 0.9936, 0.2685, 0.4681], ["O", 0.6253, 0.1214, 0.9813], ["O", 0.0456, 0.5652, 0.5908], ["O", 0.0752, 0.1257, 0.6964], ["O", 0.6325, 0.5483, 0.5671], ["Sr", 0.3022, 0.0559, 0.8227], ["O", 0.2582, 0.3358, 0.8076], ["O", 0.9027, 0.3069, 0.8599], ["Ti", 0.741, 0.3083, 0.8483], ["O", 0.016, 0.5286, 0.7614], ["Ti", 0.9231, 0.5645, 0.6282], ["O", 0.1152, 0.1231, 0.4282], ["Sr", 0.5996, 0.4834, 0.6325], ["O", 0.6514, 0.3506, 0.8878], ["Sr", 0.9929, 0.7125, 0.8991], ["Sr", 0.2798, 0.2593, 0.6654], ["Sr", 0.7747, 0.3508, 0.5565], ["Sr", 0.3254, 0.7359, 0.7616], ["O", 0.8349, 0.5569, 0.5276], ["Sr", 0.5242, 0.4829, 0.9281], ["Ti", 0.3086, 0.052, 0.5803], ["O", 0.8513, 0.3791, 0.9816], ["O", 0.3065, 0.8448, 0.8225], ["Ti", 0.0879, 0.2412, 0.5724], ["O", 0.771, 0.7357, 0.8956], ["O", 0.735, 0.1023, 0.711], ["O", 0.5854, 0.9315, 0.8666], ["O", 0.6085, 0.124, 0.4326], ["O", 0.7559, 0.8066, 0.4598], ["O", 0.7836, 0.2953, 0.461], ["O", 0.5084, 0.8254, 0.7512], ["Sr", 0.7716, 0.505, 0.4618], ["O", 0.1889, 0.6358, 0.7105], ["O", 0.3907, 0.4155, 0.8731], ["Ti", 0.5347, 0.7757, 0.6918], ["O", 0.1755, 0.1168, 0.5534], ["Ti", 0.2634, 0.457, 0.8499], ["O", 0.4028, 0.0341, 0.54], ["O", 0.7976, 0.0001, 0.512], ["O", 0.957, 0.5126, 0.9083], ["O", 0.2029, 0.0593, 0.6332], ["O", 0.9785, 0.9353, 0.6417], ["O", 0.1156, 0.6824, 0.966], ["Ti", 0.5193, 0.5044, 0.7196], ["Ti", 0.0952, 0.0253, 0.7396], ["O", 0.9224, 0.7969, 0.5282], ["O", 0.4332, 0.9674, 0.4545], ["Ti", 0.564, 0.1689, 0.5885], ["O", 0.3605, 0.2003, 0.7323], ["O", 0.4394, 0.7558, 0.5361], ["O", 0.2231, 0.8298, 0.9013], ["O", 0.1983, 0.387, 0.7275], ["O", 0.5344, 0.6541, 0.8798], ["Ti", 0.8716, 0.8851, 0.4876], ["Sr", 0.048, 0.6304, 0.512], ["Ti", 0.2911, 0.7633, 0.5527], ["O", 0.6264, 0.6262, 0.4266], ["Sr", 0.5695, 0.1443, 0.9097], ["O", 0.3039, 0.8833, 0.592], ["O", 0.2672, 0.4773, 0.9611], ["O", 0.2588, 0.5936, 0.5552], ["Sr", 0.798, 0.4998, 0.7503], ["O", 0.9602, 0.6023, 0.6784], ["O", 0.2161, 0.5957, 0.89], ["O", 0.287, 0.6407, 0.6301]]}, "definitions": "The barrier for holes is the channel's valence edge less the insulator's, and that for electrons is the insulator's conduction edge less the channel's. By our own rule, the glass's valence edge passes over one filled level for every 20 anions, which in oxides usually puts it 0.2 to 0.7 eV under the highest, and with nitrogen can put it further. Its conduction edge passes over up to as many empty levels that are spread over fewer than ten atoms.", "run_times": ["r²SCAN and HSE06 on the channel's crystal in our DFT code (8 atoms): 41 s on 16 vCPUs (AMD EPYC).", "melt, quench and vibrations of the glass with PET-MAD, 6 runs (105 atoms): 3,037 to 3,179 s each on 4 vCPUs (AMD EPYC).", "r²SCAN relaxation of the glass in our DFT code, 6 runs (105 atoms): 158 to 1,038 s each on 16 vCPUs (AMD EPYC, Intel Xeon).", "levels of the glass in our DFT code, once with HSE06 and twice with dielectric-dependent PBE0, 6 runs (105 atoms): 430 to 1,844 s each on 16 vCPUs (AMD EPYC, Intel Xeon).", "melt and quench of the insulator on the channel with PET-MAD, 10 runs (230 atoms): 1,065 to 1,480 s each on 16 vCPUs (AMD EPYC).", "r²SCAN relaxation of the stack in our DFT code, 10 runs (230 atoms): 294 to 500 s each on 16 vCPUs (AMD EPYC, Intel Xeon)."]}